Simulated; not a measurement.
{"formula": "Pt3Si", "space_group": "P4/mbm", "property": "Bader charges", "method": {"name": "r²SCAN, with Bader's analysis of the density", "program": "our DFT code", "known_error": "In our tests on over 100 crystals, our DFT code's and VASP's mean charges of an element differed by 0.01 e in the median, and by about 0.3 e at most, in perchlorates, where our DFT code's match a calculation with all the electrons."}, "notes": ["Sites are numbered by element in the order of the structure's list, and are given only where an element's atoms differ by 0.05 e or more.", "A Bader charge is not an oxidation state: in a salt it's usually smaller, and in an alloy it also counts how the atoms share the space.", "Our own script averages the atoms' charges, and gives any maximum of the density on a bond between two like atoms of a non-metal or metalloid to those atoms.", "Electrons between the atoms, as in an electride, count as an atom's unless the density has a maximum there.", "The values leave out spin–orbit coupling.", "The remaining notes are on the crystal's structure and ground state.", "A real form can lie above another if it is made at high pressure or temperature. DFT can also misrank two forms, as r²SCAN puts rutile above anatase, and hcp Co above bcc."], "caution": "The crystal's structure or ground state is in some doubt; see the notes after the results.", "structure": {"cell": {"a": 5.465, "c": 3.941}, "sites": [["Pt", "2a", 0, 0, 0], ["Pt", "4h", 0.181, 0.681, 0.5], ["Si", "2d", 0, 0.5, 0]], "relaxed_in": "r²SCAN", "starting_structure": "a calculated one from the Alexandria database"}, "values": {"mean_charges_e": {"Pt": -0.5, "Si": 1.51}, "charges_of_unlike_sites_e": {"Pt1": -0.39, "Pt2": -0.56}, "mean_basin_volumes_Å3": {"Pt": 16.8, "Si": 8.6}}, "ground_state": {"method": "r²SCAN", "program": "our DFT code", "energy_above_hull_meV_per_atom": 134, "magnetic_order": "none"}, "notes_on_the_results": {"notes": ["The remaining notes are on the crystal's structure and ground state.", "Another structure of this formula, one from the Materials Project in space group Pnma, lies 63 meV per atom below the crystal."]}, "run_times": {"this_property": ["Our DFT code, r²SCAN single point with Bader charges (8 atoms, 784 k-points): 30 s on 4 vCPUs (Intel Xeon)."]}}